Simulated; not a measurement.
{"formula": "KCu2NbSe4", "space_group": "Ama2", "property": "point defect", "of": {"defect": "Mg on Cu's site", "site": ["Cu", "4a", 0, 0, 0.2634]}, "method": {"name": "DD-RSH-CAM supercell at one k-point, with the atoms held where r²SCAN+rVV10 left them after a search in PBEsol, and corrected for its size, with a higher spin's energy counted from its closed shell's by a second code", "program": "VASP 6.6.1, with our DFT code for the band gap and the permittivities, our DFT code for the step to the valence-band top, our DFT code for the energy of a higher spin against its closed shell, and pydefect 0.10.1 for the correction", "known_error": "Seventeen donors' levels were 0.19 eV from measured ones on average, but the six deeper than 0.1 eV were 0.4 off and the worst 1.7. Any check of this hybrid's levels against measurement, here or in the notes, used r²SCAN's step from the supercell's highest filled level to the valence-band top. None was repeated with the hybrid's own step, which is used here. That step is calculated in our DFT code, and is taken to be the same in VASP. None of those checks against measurement had a state whose energy was counted from its closed shell's by a second code, as one is here."}, "notes": ["Charges from +1 to −1 were calculated, in a supercell of 48 atoms whose images lie 9.5 Å apart. There, at one mean-value k-point, away from Γ, VASP relaxed twelve defect structures with PBEsol, and then, with r²SCAN+rVV10, the best at each charge that the defect held. A relaxation stops, often at its first step in the second functional, once it is predicted to gain under 4 meV more in the first or 8 meV in the second, and that gain is counted. One that runs out of steps may have up to 50 meV left. The size correction (after Kumagai and Oba) uses a static permittivity of 8.4 to 14.1 by axis. Of two sites it is on the one that is lowest at a charge of +1, by 0.10 eV in PBEsol. Its other charges were started only there, and on another site its levels may differ.", "The remaining notes are on the crystal's structure and ground state.", "r²SCAN+rVV10 puts Cu's and Ag's filled d levels too high, so such a compound's gap is typically 0.6 to 1.1 eV too narrow, and can close."], "caution": "Some of these results are doubtful; see the notes after them.", "values": {"host_band_gap_eV": 2.72, "stable_charges": [1, 0, -1], "transition_levels": [{"charges": "+1/0", "above_valence_band_eV": 1.72, "below_conduction_band_eV": 1.01}, {"charges": "0/-1", "above_valence_band_eV": 2.13, "below_conduction_band_eV": 0.6}]}, "structure": {"cell": {"a": 7.62, "b": 18.814, "c": 5.639}, "sites": [["K", "4b", 0.25, 0.1822, 0], ["Cu", "4a", 0, 0, 0.2634], ["Cu", "4b", 0.25, 0.3929, 0.2453], ["Nb", "4b", 0.25, 0.3895, 0.7454], ["Se", "4b", 0.25, 0.2868, 0.4904], ["Se", "4b", 0.25, 0.4972, 0.4972], ["Se", "8c", 0.0089, 0.1076, 0.4964]], "relaxed_in": "r²SCAN+rVV10", "starting_structure": "a measured one from the Crystallography Open Database"}, "ground_state": {"method": "r²SCAN+rVV10", "program": "our DFT code", "energy_above_hull_meV_per_atom": 0, "magnetic_order": "none"}, "notes_on_the_results": {"notes": ["VASP then ran DD-RSH-CAM on four of the defect's structures and on the perfect cell, with the atoms held. Those are the states that were stable in r²SCAN or might become so, and the hybrid hasn't tested any other charge. The valence-band top is the perfect cell's highest level, moved by DD-RSH-CAM's own step from its k-point to the true top, and the gap of 2.7 eV is DD-RSH-CAM's by our DFT code. The step from the perfect cell's highest filled level to the valence-band top is 0.24 eV, by two DD-RSH-CAM runs in our DFT code on r²SCAN+rVV10's structures: the perfect supercell at its one k-point, and the crystal's own cell on a k-mesh. Having only one k-point shifts that level, usually downwards through the exact exchange, and counting the step from it cancels that error. DD-RSH-CAM's share of exact exchange falls from 100% at short range to 17% at long range, which is the inverse of the crystal's electronic permittivity, and is half way between at 0.4 Å. Where a band edge is made of d levels whose shell isn't full, DD-RSH-CAM's gap can be far too wide: by 1 to 3 eV in the monoxides from MnO to NiO (Liu et al., 2020, J. Phys.: Condens. Matter 32, 015502). In our tests it is 0.7 eV too wide in TiO₂, whose shell is empty, and in LiCoO₂, whose cobalt has no moment, it is 6.5 eV where HSE06 gives 4.2. In our tests DD-RSH-CAM gives Cu₂O its measured gap, but makes those of CuCl, CuBr and CuI 0.5 to 0.8 eV too wide.", "As the Fermi level rises through the gap, the defect's charge goes from +1 to 0, then −1. (+1/0) lies 1.72 eV above the valence-band top and 1.01 eV below the conduction-band bottom. (0/−1) lies 2.13 eV above the valence-band top and 0.60 eV below the conduction-band bottom.", "At a charge of +1, it has 4 Se at 2.55 to 2.62 Å and 2 Nb at 3.10 Å, where Cu had 4 Se at 2.42 Å and 2 Nb at 2.82 Å, and lies 0.3 Å off the site. At a charge of 0, with one unpaired electron and 73% of the atoms' spin on one Nb, it has 4 Se at 2.53 to 2.59 Å, where Cu had 4 Se at 2.42 Å and 2 Nb at 2.82 Å (of which 2 Nb are now 3.14 Å away), and lies 0.3 Å off the site. At a charge of −1, with two unpaired electrons and 76% of the atoms' spin on two Nb, it has 4 Se at 2.54 to 2.59 Å and 2 Nb at 3.09 Å, where Cu had 4 Se at 2.42 Å and 2 Nb at 2.82 Å.", "Where a closed shell's last filled and first empty orbitals lay close in energy and were at least partly localised, our DFT code relaxed it in r²SCAN+rVV10 both without spin and as a triplet. For the charge of −1, where they lay 0.27 eV apart, the triplet was then relaxed in VASP too, and there it lies 0.14 eV lower than the closed shell, and so takes its place. So the spin at −1 is unsure in r²SCAN+rVV10. Our DFT code then ran DD-RSH-CAM on both spins, each held at its own structure in r²SCAN+rVV10. The higher spin's energy is VASP's for the closed shell plus our DFT code's difference, and its atoms' spins are our DFT code's, by Hirshfeld's partition. In DD-RSH-CAM the triplet at −1 is 0.58 eV lower than the closed shell, and takes its place. No state with opposed spins and no net moment was sought.", "At a charge of 0, DD-RSH-CAM leaves a force of 0.8 eV/Å, net of any in the perfect cell, on an atom, so that state might gain up to some tenths of an eV by relaxing. With self-interaction taken out, the study in r²SCAN traps an electron 0.80 eV from the conduction-band bottom, at a charge of 0. Methods can differ by half an eV or more on such a carrier, even on one structure.", "Each charge's spin was chosen at a k-point that splits degenerate levels, and in PBEsol unless another came close there or a triplet was run as above, so a higher one may be the true one. Only the nearest neighbours are listed, so longer bonds may be left out."]}, "run_times": {"this_property": ["Our DFT code, r²SCAN DFPT permittivity and Born charges with their ground state (16 atoms, 48 k-points, further k-points of its own for the field's response): 5 s on one H100 GPU.", "Our DFT code, RPA@r²SCAN dielectric matrix at one q-point with its ground state (16 atoms, 3 k-points, 1,686 empty bands, 150 eV screening cutoff): 1.7 min on 16 vCPUs (Intel Xeon).", "Our DFT code, DD-RSH-CAM single point (16 atoms, 36 k-points): 4.3 min on 16 vCPUs (AMD EPYC).", "Our DFT code, DD-RSH-CAM's screened stand-in single point with band energies (16 atoms, 36 k-points, bands at 3 k-points): 6.0 min on 16 vCPUs (AMD EPYC).", "Our DFT code, r²SCAN single point, 2 runs (16 atoms): 21 s (24 k-points) and 43 s (120 k-points) on 4 vCPUs (AMD EPYC).", "Our DFT code, r²SCAN single point with band energies (16 atoms, 24 k-points, bands at 50 k-points): 20 s on 16 vCPUs (AMD EPYC).", "Our DFT code, r²SCAN single point with band energies (16 atoms, 24 k-points, bands at 18 k-points): 38 s on 4 vCPUs (AMD EPYC).", "Our DFT code, HSE06 single point with band energies (16 atoms, 36 k-points, bands at 3 k-points): 4.2 min on 16 vCPUs (AMD EPYC).", "Our DFT code, r²SCAN single point with band energies (16 atoms, 48 k-points, bands at 4 k-points): 33 s on 4 vCPUs (Intel Xeon).", "Our DFT code, r²SCAN DFPT Γ-point phonons, permittivity and Born charges with their ground state (16 atoms, 48 k-points, further k-points of its own for the field's response): 1.9 min on 16 vCPUs (AMD EPYC).", "Our DFT code, r²SCAN DFPT Γ-point phonons with their ground state (16 atoms, 162 k-points): 2.4 min on 16 vCPUs (AMD EPYC).", "pydefect, finite-size charge corrections, 23 runs: 2 to 6 s each on 4 vCPUs (AMD EPYC), summing to 76 s.", "Our DFT code, r²SCAN+rVV10 relaxation of a supercell's atoms, to compare its spins, 2 runs (48 atoms, 1 k-point): 2.6 min (3 steps) and 6.8 min (spin-polarised, 5 steps) on 4 vCPUs (Intel Xeon).", "Our DFT code, DD-RSH-CAM single point of a supercell, to compare its spins, 2 runs (48 atoms, 1 k-point): 2.2 min and 5.3 min (spin-polarised) on 4 vCPUs (Intel Xeon).", "Our DFT code, DD-RSH-CAM single point of the perfect supercell for the step to the valence-band top (48 atoms, 1 k-point): 33 s on 16 vCPUs (Intel Xeon).", "Our DFT code, DD-RSH-CAM single point with band edges for the step to the valence-band top (16 atoms, 60 k-points): 2.1 min on 16 vCPUs (Intel Xeon).", "Its runs, timed or not, include those on the perfect crystal, and the semilocal search for the defect's structures."]}}